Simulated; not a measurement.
{"formula": "Sr2SnMoO6", "space_group": "P2_1/c", "property": "infrared spectrum", "method": {"name": "r²SCAN+U (U = 2.7 eV on Mo), from the harmonic vibrations at Γ and the Born charges, with those charges from Berry phases, and with the electronic permittivity in HSE06", "program": "dft", "known_error": "In our tests of r²SCAN on 200 measured infrared and Raman lines of 41 crystals, half of the frequencies were within 1.6% and nine in ten within 7%, soft ones worst, but no intensity was compared with a measurement; none of those tests was on a magnet or was in r²SCAN+U."}, "notes": ["By symmetry, the optical modes are 12Ag + 12Bg, seen in Raman spectra alone; and 17Au + 16Bu, seen in infrared spectra alone.", "Only a few kinds of bond are examined in naming a mode's motion, so it may also stretch others.", "The lines are at their harmonic, transverse frequencies. Stability away from Γ wasn't calculated. Intensities are areas, averaged over directions and for a mole of the formula as it's written. A relative one has the largest as 100, and is null where symmetry forbids the line. Brackets give the direction of the field that is absorbed. Only the main shares of the kinetic energy are given.", "The values leave out spin–orbit coupling.", "The remaining notes are on the crystal's structure and ground state.", "r²SCAN can choose the wrong magnetic order, or give one to a crystal that really has none."], "caution": "Some of these results are doubtful; see the notes after them.", "structure": {"cell": {"a": 5.68, "b": 5.662, "c": 9.911, "beta": 124.86}, "sites": [["Sr", "4e", 0.2544, 0.0223, 0.7501], ["Sn", "2a", 0, 0, 0], ["Mo", "2d", 0.5, 0, 0.5], ["O", "4e", 0.1793, 0.0136, 0.2466], ["O", "4e", 0.2651, 0.7207, 0.037], ["O", "4e", 0.3166, 0.2264, 0.0352]], "relaxed_in": "r²SCAN", "starting_structure": "a calculated one from the Alexandria database"}, "values": {"infrared_active_lines": 33, "strongest_line_cm-1": 578, "its_intensity_km_per_mol": 1441, "total_intensity_km_per_mol": 9974, "highest_polar_longitudinal_frequency_cm-1": 754, "lines": [{"frequency_cm-1": 83, "symmetry": "Ag", "relative_intensity": null, "raman_active": true, "kinetic_energy": "Sr 63%, O 37%"}, {"frequency_cm-1": 94, "symmetry": "Au (∥ b)", "relative_intensity": 0, "raman_active": false, "kinetic_energy": "Sr 68%"}, {"frequency_cm-1": 107, "symmetry": "Bu (⊥ b)", "relative_intensity": 0, "raman_active": false, "kinetic_energy": "Sr 82%"}, {"frequency_cm-1": 115, "symmetry": "Bg", "relative_intensity": null, "raman_active": true, "kinetic_energy": "Sr 95%"}, {"frequency_cm-1": 118, "symmetry": "Ag", "relative_intensity": null, "raman_active": true, "kinetic_energy": "Sr 59%, O 41%"}, {"frequency_cm-1": 119, "symmetry": "Au (∥ b)", "relative_intensity": 4, "raman_active": false, "kinetic_energy": "Sr 79%"}, {"frequency_cm-1": 123, "symmetry": "Bg", "relative_intensity": null, "raman_active": true, "kinetic_energy": "O 85%"}, {"frequency_cm-1": 124, "symmetry": "Bg", "relative_intensity": null, "raman_active": true, "kinetic_energy": "O 77%, Sr 23%"}, {"frequency_cm-1": 130, "symmetry": "Bu (⊥ b)", "relative_intensity": 3, "raman_active": false, "kinetic_energy": "Sn 33%, Mo 33%, O 26%"}, {"frequency_cm-1": 138, "symmetry": "Ag", "relative_intensity": null, "raman_active": true, "kinetic_energy": "Sr 97%"}, {"frequency_cm-1": 139, "symmetry": "Au (∥ b)", "relative_intensity": 0, "raman_active": false, "kinetic_energy": "Sn 32%, Mo 30%, Sr 27%"}, {"frequency_cm-1": 145, "symmetry": "Au (∥ b)", "relative_intensity": 14, "raman_active": false, "kinetic_energy": "Sr 61%"}, {"frequency_cm-1": 149, "symmetry": "Bu (⊥ b)", "relative_intensity": 14, "raman_active": false, "kinetic_energy": "Sr 56%, Sn 18%"}, {"frequency_cm-1": 150, "symmetry": "Bg", "relative_intensity": null, "raman_active": true, "kinetic_energy": "Sr 68%, O 32%"}, {"frequency_cm-1": 159, "symmetry": "Bu (⊥ b)", "relative_intensity": 11, "raman_active": false, "kinetic_energy": "Sr 59%, Sn 15%"}, {"frequency_cm-1": 160, "symmetry": "Bg", "relative_intensity": null, "raman_active": true, "kinetic_energy": "Sr 84%, O 16%"}, {"frequency_cm-1": 172, "symmetry": "Ag", "relative_intensity": null, "raman_active": true, "kinetic_energy": "Sr 74%, O 26%"}, {"frequency_cm-1": 176, "symmetry": "Au (∥ b)", "relative_intensity": 0, "raman_active": false, "kinetic_energy": "Sn 68%, Mo 21%"}, {"frequency_cm-1": 202, "symmetry": "Ag", "relative_intensity": null, "raman_active": true, "kinetic_energy": "O 98%"}, {"frequency_cm-1": 206, "symmetry": "Au (∥ b)", "relative_intensity": 8, "raman_active": false, "kinetic_energy": "Mo 45%, O 43%"}, {"frequency_cm-1": 219, "symmetry": "Bu (⊥ b)", "relative_intensity": 4, "raman_active": false, "kinetic_energy": "O 61%, Mo 21%"}, {"frequency_cm-1": 230, "symmetry": "Au (∥ b)", "relative_intensity": 0, "raman_active": false, "kinetic_energy": "O 86%"}, {"frequency_cm-1": 241, "symmetry": "Bu (⊥ b)", "relative_intensity": 58, "raman_active": false, "kinetic_energy": "O 69%, Sn 24%"}, {"frequency_cm-1": 244, "symmetry": "Au (∥ b)", "relative_intensity": 28, "raman_active": false, "kinetic_energy": "O 82%"}, {"frequency_cm-1": 250, "symmetry": "Ag", "relative_intensity": null, "raman_active": true, "kinetic_energy": "O 95%"}, {"frequency_cm-1": 253, "symmetry": "Bu (⊥ b)", "relative_intensity": 19, "raman_active": false, "kinetic_energy": "O 70%, Sn 17%"}, {"frequency_cm-1": 260, "symmetry": "Au (∥ b)", "relative_intensity": 50, "raman_active": false, "kinetic_energy": "O 56%, Sn 24%"}, {"frequency_cm-1": 272, "symmetry": "Bu (⊥ b)", "relative_intensity": 23, "raman_active": false, "kinetic_energy": "Sn 44%, O 28%, Mo 27%"}, {"frequency_cm-1": 274, "symmetry": "Au (∥ b)", "relative_intensity": 0, "raman_active": false, "kinetic_energy": "O 33%, Mo 31%, Sn 28%"}, {"frequency_cm-1": 277, "symmetry": "Ag", "relative_intensity": null, "raman_active": true, "kinetic_energy": "O 99%"}, {"frequency_cm-1": 280, "symmetry": "Au (∥ b)", "relative_intensity": 30, "raman_active": false, "kinetic_energy": "O 50%, Mo 34%"}, {"frequency_cm-1": 286, "symmetry": "Bu (⊥ b)", "relative_intensity": 3, "raman_active": false, "kinetic_energy": "Mo 43%, O 29%, Sn 27%"}, {"frequency_cm-1": 288, "symmetry": "Bg", "relative_intensity": null, "raman_active": true, "kinetic_energy": "O 90%"}, {"frequency_cm-1": 323, "symmetry": "Bg", "relative_intensity": null, "raman_active": true, "kinetic_energy": "O 98%"}, {"frequency_cm-1": 323, "symmetry": "Au (∥ b)", "relative_intensity": 1, "raman_active": false, "kinetic_energy": "O 51%, Mo 25%, Sn 22%"}, {"frequency_cm-1": 334, "symmetry": "Bu (⊥ b)", "relative_intensity": 31, "raman_active": false, "kinetic_energy": "O 81%"}, {"frequency_cm-1": 342, "symmetry": "Bu (⊥ b)", "relative_intensity": 38, "raman_active": false, "kinetic_energy": "O 60%, Mo 26%"}, {"frequency_cm-1": 345, "symmetry": "Bu (⊥ b)", "relative_intensity": 31, "raman_active": false, "kinetic_energy": "O 72%, Mo 19%"}, {"frequency_cm-1": 349, "symmetry": "Bg", "relative_intensity": null, "raman_active": true, "kinetic_energy": "O 99%"}, {"frequency_cm-1": 351, "symmetry": "Bu (⊥ b)", "relative_intensity": 17, "raman_active": false, "kinetic_energy": "O 49%, Mo 27%, Sn 19%"}, {"frequency_cm-1": 383, "symmetry": "Ag", "relative_intensity": null, "raman_active": true, "kinetic_energy": "O 100%"}, {"frequency_cm-1": 386, "symmetry": "Au (∥ b)", "relative_intensity": 0, "raman_active": false, "kinetic_energy": "O 70%, Mo 17%"}, {"frequency_cm-1": 413, "symmetry": "Ag", "relative_intensity": null, "raman_active": true, "kinetic_energy": "O 100%"}, {"frequency_cm-1": 443, "symmetry": "Bg", "relative_intensity": null, "raman_active": true, "kinetic_energy": "O 100%"}, {"frequency_cm-1": 447, "symmetry": "Au (∥ b)", "relative_intensity": 2, "raman_active": false, "kinetic_energy": "O 70%, Mo 16%"}, {"frequency_cm-1": 550, "symmetry": "Bg", "relative_intensity": null, "raman_active": true, "kinetic_energy": "O 100%", "motion": "stretches Sn–O and Mo–O"}, {"frequency_cm-1": 554, "symmetry": "Ag", "relative_intensity": null, "raman_active": true, "kinetic_energy": "O 100%", "motion": "stretches Sn–O and Mo–O"}, {"frequency_cm-1": 574, "symmetry": "Bu (⊥ b)", "relative_intensity": 0, "raman_active": false, "kinetic_energy": "O 95%", "motion": "stretches Mo–O and Sn–O"}, {"frequency_cm-1": 575, "symmetry": "Ag", "relative_intensity": null, "raman_active": true, "kinetic_energy": "O 100%", "motion": "stretches Sn–O and Mo–O"}, {"frequency_cm-1": 578, "symmetry": "Au (∥ b)", "relative_intensity": 100, "raman_active": false, "kinetic_energy": "O 95%", "motion": "stretches Mo–O and Sn–O"}, {"frequency_cm-1": 580, "symmetry": "Au (∥ b)", "relative_intensity": 12, "raman_active": false, "kinetic_energy": "O 93%", "motion": "stretches Sn–O and Mo–O"}, {"frequency_cm-1": 588, "symmetry": "Bu (⊥ b)", "relative_intensity": 90, "raman_active": false, "kinetic_energy": "O 94%", "motion": "stretches Sn–O and Mo–O"}, {"frequency_cm-1": 598, "symmetry": "Au (∥ b)", "relative_intensity": 0, "raman_active": false, "kinetic_energy": "O 95%", "motion": "stretches Mo–O and Sn–O"}, {"frequency_cm-1": 603, "symmetry": "Bu (⊥ b)", "relative_intensity": 100, "raman_active": false, "kinetic_energy": "O 96%", "motion": "stretches Mo–O and Sn–O"}, {"frequency_cm-1": 696, "symmetry": "Bg", "relative_intensity": null, "raman_active": true, "kinetic_energy": "O 99%", "motion": "stretches Sn–O and Mo–O"}, {"frequency_cm-1": 775, "symmetry": "Bg", "relative_intensity": null, "raman_active": true, "kinetic_energy": "O 100%", "motion": "stretches Mo–O and Sn–O"}, {"frequency_cm-1": 780, "symmetry": "Ag", "relative_intensity": null, "raman_active": true, "kinetic_energy": "O 100%", "motion": "stretches Sn–O and Mo–O"}]}, "ground_state": {"method": "r²SCAN", "program": "dft", "energy_above_hull_meV_per_atom": 83, "magnetic_order": "ferromagnetic", "kind_of_order_is_decided_in_this_method": false}, "notes_on_the_results": {"notes": ["In r²SCAN the gap is under 0.3 eV, so the crystal was relaxed again in r²SCAN+U, with a U of 2.7 eV on Mo. These results are for that crystal, and the structure that is given is the one from which it began. The new cell is 0.2% larger, and its gap on the k-mesh is 1.09 eV. In our tests HSE06's electronic permittivity was 5% below the measured one in MnO, and 7 to 25% below PBEsol+U's in four oxides.", "The second strongest line, at 603 cm⁻¹, is 100% as strong as the strongest, so a small error could make them change places.", "The Born charges, as means over directions and each element's atoms, are 2.52 for Sr, 4.93 for Sn, 5.07 for Mo and −2.51 for O. A line's dipole needn't follow from the mean Born charges, since their principal values run from −4.20 to −1.61 for O.", "The remaining notes are on the crystal's structure and ground state.", "The magnetic order is undecided, since the lowest states are too close to rank with confidence.", "The gap depends on the order: in r²SCAN and on the same k-points, another state, with opposed spins and no net moment, has a gap of 0.39 eV.", "Without a U, the gap in r²SCAN of a compound with moments on an open d shell can be several times too narrow."]}, "run_times": {"this_property": ["r²SCAN+U single point, 4 runs (20 atoms, spin-polarised): from 6 s (24 k-points, light settings) to 14 s (36 k-points) on 4 vCPUs (AMD EPYC), summing to 42 s.", "r²SCAN+U single point (20 atoms, 150 k-points, spin-polarised): 34 s on 16 vCPUs (Intel Xeon).", "r²SCAN+U search for the lowest filling of the orbitals, 2 runs (20 atoms, 12 k-points, spin-polarised, light settings): 9 to 83 s each on 4 vCPUs (AMD EPYC).", "r²SCAN+U relaxation (20 atoms, 36 k-points, spin-polarised, 7 steps): 24 s on 16 vCPUs (Intel Xeon).", "r²SCAN+U single point with band energies, 2 runs (20 atoms, 150 k-points, spin-polarised): 19 s (bands at 5 k-points) and 56 s (bands at 96 k-points) on 16 vCPUs (Intel Xeon).", "r²SCAN+U finite-difference Γ-point phonons with their ground state (20 atoms, 96 k-points, spin-polarised): 21 min on 16 vCPUs (Intel Xeon).", "r²SCAN+U single point with Berry-phase polarisation, 31 runs (20 atoms, 245 k-points, spin-polarised): 37 s to 3.1 min each on 16 vCPUs, summing to 59 min.", "HSE06 single point (20 atoms, 36 k-points, spin-polarised): 8.7 min on 16 vCPUs (Intel Xeon).", "HSE06 DFPT permittivity and Born charges with their ground state (20 atoms, 36 k-points, further k-points of its own for the field's response, spin-polarised): 11 min on 32 vCPUs (Intel Xeon).", "Together these used 30 vCPU-hours."]}}